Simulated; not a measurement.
{"formula": "YZrF7", "space_group": "P2_1", "property": "Bader charges", "method": {"name": "r²SCAN, with Bader's analysis of the density", "program": "our DFT code", "known_error": "In our tests on over 100 crystals, our DFT code's and VASP's mean charges of an element differed by 0.01 e in the median, and by about 0.3 e at most, in perchlorates, where our DFT code's match a calculation with all the electrons."}, "notes": ["A Bader charge is not an oxidation state: in a salt it's usually smaller, and in an alloy it also counts how the atoms share the space.", "Our own script averages the atoms' charges, and gives any maximum of the density on a bond between two like atoms of a non-metal or metalloid to those atoms.", "The remaining notes are on the crystal's structure and ground state.", "The gap of a halide in r²SCAN is typically 25 to 35% too narrow, by our tests."], "structure": {"cell": {"a": 6.038, "b": 5.767, "c": 8.218, "beta": 103.09}, "sites": [["Y", "2a", 0.1521, 0, 0.1869], ["Zr", "2a", 0.316, 0.9925, 0.7258], ["F", "2a", 0.0378, 0.2933, 0.0179], ["F", "2a", 0.0686, 0.2314, 0.7087], ["F", "2a", 0.1004, 0.721, 0.7095], ["F", "2a", 0.2657, -0.0017, 0.4759], ["F", "2a", 0.3626, 0.9909, 0.9755], ["F", "2a", 0.4375, 0.2535, 0.265], ["F", "2a", 0.4311, 0.7294, 0.2541]], "relaxed_in": "r²SCAN", "starting_structure": "a calculated one from the Materials Project"}, "values": {"mean_charges_e": {"Y": 2.45, "Zr": 2.91, "F": -0.77}, "mean_basin_volumes_Å3": {"Y": 11.8, "Zr": 9.9, "F": 15.8}}, "ground_state": {"method": "r²SCAN", "program": "our DFT code", "energy_above_hull_meV_per_atom": 19, "magnetic_order": "none"}, "notes_on_the_results": {"notes": ["The basins leave out 5% of the cell, where the density is under 0.001 electrons per bohr³.", "The remaining notes are on the crystal's structure and ground state.", "Another structure of this formula, one built by analogy in space group P2_1/c, lies 5 meV per atom below the crystal."]}, "run_times": {"this_property": ["Our DFT code, r²SCAN single point with Bader charges (18 atoms, 144 k-points): 12 s on 16 vCPUs (AMD EPYC)."]}}